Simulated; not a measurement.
{"material": "amorphous C₆₃H₁₈Si₁₃N₆ at 2.643 g/cm³", "nominal_atomic_percent": {"C": 63.0, "H": 18.0, "N": 6.0, "Si": 13.0}, "how_its_cells_were_made": "Learned potentials (NEPs) cooled 6 melts of about 115 atoms (starting temperature 4000 K) at 8.8 to 35 K/ps, at the stated density. Of several coolings of each, the amorphous one of lowest energy was annealed by the learned potential PET-MAD. The amorphous ones were 6 from NEP89. VASP, in r²SCAN+rVV10 without spin, then relaxed each glass's atoms at 0 K. Springs hindered gas molecules from forming while it was hot. The density is an input. So fast a quench leaves far more dangling bonds than a real film has, and the composition may really crystallise or unmix.", "cell": "Number 3 of 6. One cell's values scatter about the glass's.", "atoms_in_the_cell": {"C": 73, "H": 21, "N": 7, "Si": 15}, "structure": {"method": "A learned potential's quench, last relaxed in r²SCAN+rVV10 by our DFT code.", "cubic_cell_side_angstrom": 9.621, "positions_angstrom": {"C": [[9.6, 2.19, 1.56], [4.25, 2.11, 1.06], [8.16, 8.7, 8.01], [8.93, 1.12, 3.72], [5.3, 4.61, 3.07], [6.4, 7.01, 5.68], [9.24, 6.94, 3.56], [2.13, 9.02, 5.48], [8.18, 7.33, 7.84], [7.15, 8.08, 3.1], [6.42, 7.9, 9.27], [3.57, 9.0, 3.32], [4.51, 0.32, 7.75], [8.74, 0.22, 7.29], [5.68, 7.51, 0.79], [1.77, 2.75, 9.01], [4.09, 7.61, 5.15], [5.51, 4.79, 8.7], [1.54, 6.78, 2.12], [9.08, 8.45, 1.73], [7.65, 6.75, 5.17], [3.2, 8.53, 4.56], [0.21, 9.3, 0.83], [0.84, 0.95, 1.4], [1.56, 0.85, 2.73], [3.22, 4.46, 7.88], [1.99, 7.28, 9.09], [2.46, 5.92, 5.87], [8.9, 6.33, 5.72], [5.61, 1.21, 4.5], [2.7, 8.41, 8.57], [0.82, 9.49, 5.0], [4.62, 6.24, 7.04], [2.11, 6.15, 3.26], [6.82, 6.87, 8.3], [5.45, 7.57, 4.79], [6.81, 0.63, 5.15], [4.92, 8.55, 1.39], [0.63, 0.42, 3.79], [5.88, 7.03, 7.07], [6.79, 5.51, 8.89], [7.43, 0.67, 1.64], [4.91, 5.76, 2.32], [6.48, 3.98, 1.04], [2.39, 6.68, 0.83], [4.25, 9.33, 0.55], [1.64, 6.16, 4.64], [7.83, 8.87, 2.1], [4.79, 8.61, 2.78], [4.14, 3.12, 0.13], [2.01, 0.11, 8.15], [5.82, 8.13, 3.56], [4.06, 8.93, 8.79], [5.32, 3.9, 0.06], [7.08, 0.75, 0.0], [4.36, 4.2, 4.13], [7.14, 9.02, 9.01], [3.51, 0.85, 1.17], [9.03, 6.28, 7.18], [3.05, 3.45, 8.8], [5.8, 6.27, 1.32], [6.16, 3.73, 2.47], [2.1, 4.88, 6.94], [3.64, 6.63, 6.09], [8.11, 0.51, 4.8], [6.92, 5.45, 0.79], [8.38, 1.74, 2.41], [4.47, 5.14, 7.82], [9.07, 9.44, 5.75], [0.13, 7.24, 2.26], [7.93, 7.22, 3.84], [3.04, 0.57, 2.64], [0.25, 6.39, 4.72]], "H": [[5.49, 0.08, 7.35], [5.53, 8.06, 7.17], [3.36, 7.09, 1.08], [4.83, 0.46, 4.61], [5.11, 2.2, 1.72], [4.63, 1.33, 8.17], [4.36, 6.51, 2.87], [0.97, 8.66, 0.38], [8.84, 8.38, 5.8], [9.21, 9.61, 0.01], [6.58, 0.07, 6.05], [4.17, 5.03, 4.82], [1.97, 8.23, 6.22], [6.44, 0.84, 2.05], [7.08, 4.47, 6.87], [5.74, 1.39, 3.44], [6.02, 1.04, 0.06], [7.24, 3.27, 0.71], [1.67, 1.91, 3.0], [3.51, 1.39, 3.2], [2.62, 5.59, 0.71]], "N": [[7.84, 3.34, 4.91], [0.02, 5.1, 9.53], [1.06, 3.45, 4.37], [8.94, 4.46, 2.57], [0.55, 2.26, 6.4], [3.23, 2.25, 5.94], [8.55, 3.11, 8.46]], "Si": [[8.76, 5.66, 1.38], [4.73, 2.74, 5.21], [3.05, 0.65, 6.65], [0.18, 3.27, 0.02], [3.12, 4.69, 2.7], [2.08, 1.15, 0.09], [7.64, 1.71, 8.0], [0.88, 3.66, 2.67], [1.83, 3.29, 5.91], [9.34, 2.52, 4.96], [0.64, 1.16, 7.67], [0.96, 6.05, 8.19], [8.27, 4.76, 8.11], [7.69, 3.35, 3.17], [6.73, 3.12, 6.24]]}}, "density": {"method": "It's an input.", "g_per_cm3": 2.64}, "pressure": {"method": "The static pressure at that density, in r²SCAN+rVV10 by our DFT code.", "known_error": "It was within 1.5 GPa of VASP's in 19 films. It depends on the quench, and isn't a prediction of a deposited film's stress.", "gpa": 9.6}, "thermal_conductivity": {"method": "Calculated by the harmonic theory of Allen and Feldman, in r²SCAN+rVV10 without spin, by our plane-wave PAW DFT code. That relaxed the cell's atoms again at its volume, to 0.003 eV/Å, and found its force constants by perturbation theory, at 500 eV and the k-point (¼, ¼, ¼). They were interpolated to 4×4×4 wavevectors. The long-ranged forces of the Born charges are left out in this cell, where the filled and empty levels at that k-point, which may be a defect's, lie within 0.5 eV, and the levels there are smeared by 0.05 eV. A mode's diffusivity sums its couplings to the others by the heat flux, and we gave that sum's delta function a Gaussian's standard deviation of 2.3 meV, which is four spacings of the lower half of the modes. The modes have Bose–Einstein statistics, and the structure is frozen at every temperature. Anharmonicity, the long free paths of sound waves, any electrons' heat and a film's interfaces are left out.", "known_error": "It failed its check, and can read far too low. For 17 films of silicon nitride, silicon and carbon at room temperature, it gave a median 0.7 of the measured value, and 0.4 to 1.0 for eight in ten. It told them apart no better than one constant does. Hydrogenated silicon came out at a third of the measured value, and a bulk diamond-like carbon at under a tenth. Three carbon films read 0.8 to 1.5 at room temperature, and 0.4 to 0.9 at 100 K.", "cautions": ["Some of these results are doubtful; see the notes after them."], "at_300_k_w_per_m_k": 1.35, "along_x_y_and_z_at_300_k_w_per_m_k": [1.46, 1.08, 1.51], "by_temperature_w_per_m_k": {"100 K": 0.442, "150 K": 0.735, "200 K": 0.984, "250 K": 1.19, "300 K": 1.35, "400 K": 1.58, "500 K": 1.73, "600 K": 1.83}, "notes_on_the_results": {"cautions": ["In this cell, halving or doubling the Gaussian changes the value at 100 K by 20%."]}}, "run_times": ["r²SCAN+rVV10 relaxation, perturbation theory and Allen–Feldman sums in our DFT code (116 atoms): 444 s on 16 vCPUs (AMD EPYC)."]}